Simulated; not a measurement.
{"title": "Selective deposition: HfCl₄ [hafnium tetrachloride] on a layer of the inhibitor SiMe₂(C₂H₄CF₃)(NMe₂) [(dimethylamino)dimethyl(3,3,3-trifluoropropyl)silane] on amorphous SiO₂ with 4.1 OH per nm²", "layer": {"each_molecule_binds_by": "SiMe₂(C₂H₄CF₃)(NMe₂) + H* → SiC₅H₁₀F₃* + C₂H₇N", "molecules_in_the_full_cell": 3, "molecules_per_nm2": 2.1, "note": "The layer is taken as given here, whether or not it would form and last at a process's temperature."}, "notation": "A star marks what is bound to the surface, and an inhibitor's group is written as its formula in square brackets.", "series": [{"series": "Selective deposition: HfCl₄ [hafnium tetrachloride] on a layer of SiMe₂(C₂H₄CF₃)(NMe₂) [(dimethylamino)dimethyl(3,3,3-trifluoropropyl)silane] on each surface", "what_changes": "the surface"}, {"series": "Selective deposition: each precursor on a layer of SiMe₂(C₂H₄CF₃)(NMe₂) [(dimethylamino)dimethyl(3,3,3-trifluoropropyl)silane] on amorphous SiO₂ with 4.1 OH per nm²", "what_changes": "the precursor"}, {"series": "Selective deposition: HfCl₄ [hafnium tetrachloride] on a layer of each inhibitor on amorphous SiO₂ with 4.1 OH per nm²", "what_changes": "the inhibitor"}], "method": {"slab": "The slab was cut from a glass that the learned potential PET-MAD-S 1.6 quenched from the melt, and that r²SCAN+rVV10 relaxed to zero stress. Its lower part is held, and the cut bonds there are capped with H or OH. That potential chose which silanols to condense, and annealed the top, and r²SCAN+rVV10 then chose among several forms. Learned potentials proposed the layer's packing. For this record DFT relaxed all but the 34 held atoms of the slab's 155 (Si₃₂C₁₅H₃₉O₆₀F₉), in a periodic cell of 12.05 by 12.04 Å at 91° (1.45 nm²) that is 30 Å high. Those atoms and that height are the full layer's.", "dft": "Plane-wave PAW DFT, with a cutoff of 570 eV (around which the plane waves fade out), the Γ point alone, Gaussian smearing of 0.01 eV and a dipole correction. Each gas is one molecule in a box, at the same cutoff. Structures were converged on r²SCAN+rVV10's own forces, to 0.05 eV/Å, or at worst 0.1, unless a doubt says otherwise, by our optimiser, in which a learned potential only chooses the next point. Each energy is then a single point with a search for lower electronic states, magnetic ones included. The values in HSE06-D3(BJ), optB88-vdW, rev-vdW-DF2 and ωB97M-V are such single points on r²SCAN+rVV10's structures, and not those methods' own minima or saddles.", "search": "The structures were proposed by the potential PET-MAD (PET-MAD-S 1.6, learned from r²SCAN without spin), with D3(BJ) added. For binding, the whole precursor was dropped on the layer from up to 32 starts, and the lowest were briefly annealed with the layer. A reaction's own start counts as bound too, unless the potential's way in to it has a hump that would hinder it. A lower start behind such a hump is noted, or listed as a reaction if it binds by over 1.8 eV. Each search's energies count from the lowest, in DFT, of a few forms of the layer alone, among them any lower one that it had itself made. These reactions were searched, unless a note says otherwise: the sort that is fastest on the clean face and up to two others, at the roomiest places that the layer leaves, and the likeliest of a few sorts of attack on the inhibitor. For each, the precursor was lowered into the layer from up to 32 starts, held with its bonds half made, and annealed. The lowest structures were climbed to saddles, or scanned along those bonds. Where the top was low, the precursor was also drawn back out by stages, to look for a higher point on its way in. DFT then converged the best path's top and its products, but didn't follow the path between them. A saddle has a negative curvature in DFT along the reacting bonds, and may have soft unstable motions besides. Where none was reached, the top is a structure that springs held, without the springs' energy, which can lie above or below the true saddle. Where the way in has a top too, the values are for the one whose free energy at 500 K is estimated to be higher, and each rate takes whichever is higher by its own method and temperature. A second learned potential also annealed some of the best structures, and its structure is used where DFT found that clearly lower. A lower pose or path, or another reaction altogether, may exist.", "states": "All of these are r²SCAN+rVV10's, unless a key names another method. An atom's number is its place in the cell, and a bonded neighbour is any atom within about 1.3 times the sum of the covalent radii, which at a saddle can be a mere contact. Energies count from the surface before the step, with any arriving gas far away. A slab's gap and edges are those of the whole thin slab at its k-points, surface states and underside included, so they aren't the material's own. The dipole is the whole cell's, and is positive where its positive end is on top. The room above a site is the mean distance to the inhibitors' nearest heavy atom from points 1.5, 3 and 4.5 Å above it, each counted up to 6 Å. Positions are those of the precursor and the atoms that hold it, with the vacuum along +z.", "rates": "Rates are by transition-state theory, from each named method's energies on r²SCAN+rVV10's structures, with a value for each temperature. The spread is the range of the methods' logarithms. rev-vdW-DF2 and optB88-vdW are close kin, so their agreement shows little. Gases are ideal, with their translation, rigid rotation, symmetry number and spin. Calculated vibrations are r²SCAN+rVV10's harmonic ones, of the whole molecule and of the surface's light atoms that it engages. A small imaginary one counts as real, and any under 50 cm⁻¹ is raised to that. Vibrations from the clean face are r²SCAN+rVV10's harmonic ones for the same sort of state without the inhibitor, so they leave out any entropy that crowding takes. Estimated vibrations come from a rule of ours, which turns a gas's rigid motions into soft vibrations and is fitted to calculated ones, so their prefactors are only typical ones. On 919 calculated states, most of them outside that fit, it misses the free energy's thermal part by 12% on average (about 13-fold in a rate at 280 °C), and by far more with bulky ligands, so it's shifted to match a like calculated state where there is one. Every site is taken to cover 0.2 nm², to match the calculated one, to ignore its neighbours and to trap each molecule that strikes it while it's empty. Desorption follows from that by detailed balance. “At once” marks a constant over kT/h, about 10¹³ s⁻¹, where this theory fails and no spread is given. A reaction's rate is how fast an unreacted site is converted for good, if that were its only reaction. A product can fall back until its by-product leaves, or until a further step uses it up, which is assumed to take a second. Only the time that a site spends unreacted is counted, so a rate can exceed that step's. The rate includes the wait for a molecule, so it can't exceed the collisions, and methods that all reach that limit may still differ on the barrier. Tunnelling, other conformers and a weakly bound molecule's free gliding are left out, so the spread isn't the whole error. These are single steps on an ideal face, and not rates of growth."}, "known_errors": ["This method's transition states missed our check against measurements: r²SCAN+rVV10 put 18 of 19, mostly of small molecules on silicon and metals, lower against the gas than experiments do, and was off by 0.38 eV on average (76% of their mean size, or 3.7 decades in a rate at 250 °C), and rev-vdW-DF2 by 0.30 eV (59%). A second check judged r²SCAN+rVV10's mean errors by pass marks that we fixed beforehand. Its measurements are mostly of small molecules, and its desorptions mostly of weakly bound ones, near 200 K. The 55 free-energy barriers to desorption from metals were 22% off, mostly too high, which passes, but is no better than guessing one value for all (rev-vdW-DF2 was 30% off, mostly too low, and misses). Without Au and Ag r²SCAN+rVV10's error is 32%, which would miss. The 31 on bare oxides and graphite were 18% off, which passes (rev-vdW-DF2 was 29% off, and misses). The 20 prefactors of desorption were 1.5 decades off, mostly too high, which only just passes, but is no better than guessing one value for all. The 16 free-energy barriers to a first reaction on metals were 26% off, mostly too low, which misses (rev-vdW-DF2 was 26% off, mostly too low, and misses). The 14 free-energy barriers to a layer's decomposition on metals were 51% off, mostly too high, which misses, and is no better than guessing one value for all (rev-vdW-DF2 was 50% off, and misses). The worst was four times too high, in a perfect layer that left its fragments no free site, and 3 more layers gave no value. The 10 chances that a precursor reacts at a collision were 4.2 decades off, too high in 8, which misses, and is no better than guessing one value for all (rev-vdW-DF2 was 4.0 decades off, too high in 8, and misses). About half of those references are our estimates from the dose that saturates a face, whereas the calculation is for its best site. The 12 chances that H₂ or CH₄ reacts at a collision with a metal were 1.6 decades off, too high in 12, which passes (rev-vdW-DF2 was 1.0 decades off, too high in 10, and passes). The 43 full layers' densities were 27% off, which misses. On metals the outcome was right for 42 of 43 molecules that react on heating, and 18 of 27 that leave whole, which misses. Another 5 of its slowest cases hadn't ended. No rate was checked for a precursor of Mo, Ru or Hf, on a native oxide, or for any precursor on a layer.", "The layer is one packing in a small periodic cell, on an ideal slab, and a missing molecule repeats in every cell. A real layer has a range of gaps, and boundaries and dirt, and can spread aside to make room. A co-reactant can also change it, as by hydrolysing a silane's remaining ligands. So these numbers don't say whether a real film grows. No barrier in a layer has been checked against a measurement.", "Forty cases on layers were searched again, from another seed and with twice the effort. In r²SCAN+rVV10, 76 bound states moved by 0.06 eV on average (5% of the binding), and three were lower by 0.2 to 0.9 eV. 126 reactions' tops moved by 0.15 eV (13% of their mean distance from the gas's level): 12 were lower by 0.2 to 1.3 eV, and 14 higher by 0.2 to 1.0. So the fastest rate at 250 °C moved over a hundredfold on 17 of 75 faces. Both searches share their potentials and their rules for sites, and can miss the same path.", "Outside the rates, energies are electronic ones, extrapolated to no smearing, with no zero-point, thermal or entropy terms and no spin–orbit coupling. They hold for this slab and coverage, and the slab's size wasn't varied for this case.", "These are calculated steps on ideal slabs, and no forecast of whether or where a film grows, even where the methods agree. A rule that we built on such steps called 22 of 50 published cases of selective deposition rightly (44%), where always saying “no selectivity” gets 25.", "The SiO₂ slab isn't in its lowest form. The values here count from the slab as it was prepared, unless they say otherwise."], "doubts": ["This is one patch of 1.5 nm² of one glass, whose sites differ from each other and from other patches'. It has strained small rings, and hollows about 5 Å deep."], "on_the_full_layer": {"the_layer_alone": {"room_above_the_roomiest_site_Å": 2.8, "gap_eV": {"r²SCAN+rVV10": 5.73, "HSE06-D3(BJ)": 6.66}, "band_edges_from_the_vacuum_eV": {"r²SCAN+rVV10": {"highest_filled": -7.45, "lowest_empty": -1.72}, "HSE06-D3(BJ)": {"highest_filled": -8.12, "lowest_empty": -1.46}}, "dipole_e_Å": -0.35}, "binding": {"value": {"quantity": "adsorption energy of the whole precursor, which is negative where it binds", "eV": {"r²SCAN+rVV10": -0.69, "HSE06-D3(BJ)": -0.63, "optB88-vdW": -0.74, "rev-vdW-DF2": -0.41, "ωB97M-V": -0.82}, "agreement": "The slab's 5 methods with dispersion agree on the sign, and span 0.41 eV, or 59% of r²SCAN+rVV10's value."}, "held_by": "bonding of its Hf to the face's O", "shortest_distances_Å": {"its Hf to the face's O": 2.38}, "height_of_its_Hf_above_the_undisturbed_layer's_highest_heavy_atom_Å": -2.2, "bader_charge_of_the_bound_molecule_e": 0.0}, "reactions": [{"sort": "exchange of its Cl with the face's O–H", "equation": "O–H* + HfCl₄ → O–HfCl₃* + HCl", "outcome": "DFT converged a saddle, which in the learned potential leads from the whole precursor to the products. On the way in between the inhibitors, the potential found no hump that lay above both its own top of the reaction and a level 1.1 eV under the gas.", "values": [{"quantity": "energy of the saddle, from the layer and the gas apart", "eV": {"r²SCAN+rVV10": 0.19, "HSE06-D3(BJ)": 0.29, "optB88-vdW": 0.09, "rev-vdW-DF2": 0.41, "ωB97M-V": 0.13}, "agreement": "The slab's 5 methods with dispersion agree on the sign, and span 0.32 eV, or 168% of r²SCAN+rVV10's value."}, {"quantity": "barrier, from the bound precursor to the saddle", "eV": {"r²SCAN+rVV10": 0.87, "HSE06-D3(BJ)": 0.91, "optB88-vdW": 0.83, "rev-vdW-DF2": 0.83, "ωB97M-V": 0.95}, "agreement": "The slab's 5 methods with dispersion span 0.12 eV, or 14% of r²SCAN+rVV10's value."}, {"quantity": "that top less the same reaction's on the clean face, each from its own reactants apart, in its own cell and at its own best site, which needn't be the same one", "eV": {"r²SCAN+rVV10": 0.92, "HSE06-D3(BJ)": 1.02, "optB88-vdW": 0.78, "rev-vdW-DF2": 0.88, "ωB97M-V": 0.85}, "agreement": "The slab's 5 methods with dispersion agree on the sign, and span 0.24 eV, or 26% of r²SCAN+rVV10's value."}, {"quantity": "reaction energy with all the products on the surface, from the layer and the gas apart", "eV": {"r²SCAN+rVV10": -0.1, "HSE06-D3(BJ)": 0.0, "optB88-vdW": -0.18, "rev-vdW-DF2": 0.16, "ωB97M-V": -0.19}, "agreement": "The slab's 5 methods with dispersion disagree on the sign, and span 0.35 eV, or 350% of r²SCAN+rVV10's value."}, {"quantity": "reaction energy with its last product in the gas, from the layer and the gas apart", "eV": {"r²SCAN+rVV10": 0.15, "HSE06-D3(BJ)": 0.13, "optB88-vdW": 0.02, "rev-vdW-DF2": 0.28, "ωB97M-V": 0.02}, "agreement": "The slab's 5 methods with dispersion agree on the sign, and span 0.26 eV, or 173% of r²SCAN+rVV10's value."}], "states": [{"state": "the reaction's top", "energy_eV": 0.19, "lengths_Å": {"H97–Cl157": 1.37, "Hf156–O96": 2.05, "O96–H97": 1.57, "Hf156–Cl157": 2.71}, "height_of_its_Hf_above_the_undisturbed_layer's_highest_heavy_atom_Å": -2.5, "bonded_neighbours_Å": {"O96": "Si74 1.62, Hf156 2.05", "H97": "Cl157 1.37", "Hf156": "O96 2.05, Cl158 2.30, Cl159 2.31, Cl160 2.35, Cl157 2.71", "Cl157": "H97 1.37, Hf156 2.71"}, "bader_charges_e": {"O96": -1.49, "H97": 0.47, "Hf156": 2.48, "Cl157": -0.46}, "gap_eV": {"r²SCAN+rVV10": 4.86, "HSE06-D3(BJ)": 5.89}, "dipole_e_Å": -0.85}, {"state": "the products on the surface", "energy_eV": -0.1, "lengths_Å": {"H97–Cl157": 1.36, "Hf156–O96": 1.97, "O96–H97": 2.59, "Hf156–Cl157": 2.76}, "height_of_its_Hf_above_the_undisturbed_layer's_highest_heavy_atom_Å": -2.6, "bonded_neighbours_Å": {"O96": "Si74 1.60, Hf156 1.97", "H97": "Cl157 1.36", "Hf156": "O96 1.97, Cl159 2.31, Cl158 2.32, Cl160 2.37, Cl157 2.76", "Cl157": "H97 1.36, Hf156 2.76"}, "bader_charges_e": {"O96": -1.5, "H97": 0.46, "Hf156": 2.49, "Cl157": -0.46}, "gap_eV": {"r²SCAN+rVV10": 4.91, "HSE06-D3(BJ)": 5.94}, "dipole_e_Å": -1.02}, {"state": "the surface without what leaves", "energy_eV": 0.15, "lengths_Å": {"Hf156–O96": 1.92}, "height_of_its_Hf_above_the_undisturbed_layer's_highest_heavy_atom_Å": -2.6, "bonded_neighbours_Å": {"O96": "Si74 1.62, Hf156 1.92", "Hf156": "O96 1.92, Cl159 2.31, Cl158 2.31, Cl160 2.32"}, "bader_charges_e": {"O96": -1.46, "Hf156": 2.48}, "gap_eV": {"r²SCAN+rVV10": 4.82, "HSE06-D3(BJ)": 5.83}, "dipole_e_Å": -0.66}], "positions_Å": {"the reaction's top": "Si74 7.37 1.87 14.88; O96 7.27 2.71 16.25; H97 8.48 3.64 16.62; Hf156 7.06 2.28 18.24; Cl157 9.12 3.98 17.77; Cl158 4.82 2.61 18.63; Cl159 7.28 -0.01 18.07; Cl160 7.86 2.60 20.43"}}, {"sort": "an attack across the Si–O bond that anchors the inhibitor", "equation": "O–[C₅H₁₀F₃Si]* + HfCl₄ → O–HfCl₃* + [C₅H₁₀F₃Si]Cl"}], "rates": {"celsius": [150, 250, 350], "gas_pressure_Pa": 10, "log10_collisions_with_a_site_per_second": [4.2, 4.1, 4.1], "the_whole_molecule": {"vibrations": "estimated", "entropy_of_adsorption_J_per_mol_K_at_250_C_and_1_bar": -180, "desorption": {"log10_prefactor_per_second_at_250_C": 17.3, "arrhenius_activation_energy_eV_at_250_C": {"r²SCAN+rVV10": 0.68, "optB88-vdW": 0.73, "HSE06-D3(BJ)": 0.62, "ωB97M-V": 0.81}, "log10_rate_constant_per_second": {"r²SCAN+rVV10": [9.2, 10.8, 11.8], "rev-vdW-DF2": [12.5, "at once", "at once"], "optB88-vdW": [8.6, 10.3, 11.4], "HSE06-D3(BJ)": [9.9, 11.3, 12.3], "ωB97M-V": [7.6, 9.5, 10.7], "spread": [4.9, null, null]}}, "log10_share_of_sites_taken_if_it_did_not_react": {"r²SCAN+rVV10": [-5.1, -6.7, -7.7], "rev-vdW-DF2": [-8.3, -9.3, -10.0], "optB88-vdW": [-4.4, -6.2, -7.3], "HSE06-D3(BJ)": [-5.7, -7.2, -8.2], "ωB97M-V": [-3.4, -5.3, -6.6], "spread": [4.9, 4.0, 3.4]}}, "reactions": [{"equation": "O–H* + HfCl₄ → O–HfCl₃* + HCl", "vibrations": "calculated and from the clean face and estimated", "over_its_transition_state_from_the_bound_molecule": {"log10_prefactor_per_second_at_250_C": 13.1, "arrhenius_activation_energy_eV_at_250_C": {"r²SCAN+rVV10": 0.86, "rev-vdW-DF2": 0.82, "optB88-vdW": 0.82, "HSE06-D3(BJ)": 0.9, "ωB97M-V": 0.95}, "log10_rate_constant_per_second": {"r²SCAN+rVV10": [2.9, 4.8, 6.1], "rev-vdW-DF2": [3.4, 5.2, 6.5], "optB88-vdW": [3.3, 5.2, 6.5], "HSE06-D3(BJ)": [2.4, 4.4, 5.8], "ωB97M-V": [1.9, 4.0, 5.5], "spread": [1.5, 1.2, 1.0]}}, "log10_reverse_rate_constant_per_second": {"r²SCAN+rVV10": [10.2, 10.8, 11.2], "rev-vdW-DF2": [10.6, 11.1, 11.4], "optB88-vdW": [10.4, 11.0, 11.3], "HSE06-D3(BJ)": [10.3, 10.9, 11.3], "ωB97M-V": [9.9, 10.5, 11.0], "spread": [0.7, 0.6, 0.4]}, "desorption_of_its_by_product": "at once", "log10_chance_that_a_colliding_molecule_reacts_before_it_leaves": {"r²SCAN+rVV10": [-6.4, -6.0, -5.7], "rev-vdW-DF2": [-9.1, -8.2, -7.5], "optB88-vdW": [-5.2, -5.1, -4.9], "HSE06-D3(BJ)": [-7.5, -6.9, -6.5], "ωB97M-V": [-5.7, -5.5, -5.2], "spread": [3.9, 3.1, 2.6]}, "log10_rate_per_site_per_second_if_it_were_the_only_reaction": {"r²SCAN+rVV10": [-2.2, -1.9, -1.6], "rev-vdW-DF2": [-4.9, -4.1, -3.4], "optB88-vdW": [-1.1, -1.0, -0.8], "HSE06-D3(BJ)": [-3.4, -2.8, -2.4], "ωB97M-V": [-1.6, -1.3, -1.2], "spread": [3.8, 3.1, 2.6]}}, {"equation": "O–[C₅H₁₀F₃Si]* + HfCl₄ → O–HfCl₃* + [C₅H₁₀F₃Si]Cl, where the inhibitor's group is in square brackets", "vibrations": "estimated", "over_its_transition_state_from_the_bound_molecule": {"log10_prefactor_per_second_at_250_C": 13.1, "log10_rate_constant_per_second": {"r²SCAN+rVV10": [-10.7, -6.2, -3.1], "rev-vdW-DF2": [-11.1, -6.5, -3.4], "optB88-vdW": [-12.3, -7.5, -4.2], "HSE06-D3(BJ)": [-11.6, -6.9, -3.7], "ωB97M-V": [-10.0, -5.6, -2.6], "spread": [2.3, 1.9, 1.6]}}, "log10_rate_per_site_per_second_if_it_were_the_only_reaction": {"r²SCAN+rVV10": [-15.7, -12.8, -10.8], "rev-vdW-DF2": [-19.5, -15.8, -13.3], "optB88-vdW": [-16.7, -13.6, -11.5], "HSE06-D3(BJ)": [-17.4, -14.1, -11.9], "ωB97M-V": [-13.4, -10.9, -9.2], "spread": [6.1, 4.9, 4.1]}}]}}, "on_the_layer_with_one_molecule_missing": {"the_layer_alone": {"room_above_the_roomiest_site_Å": 4.6, "gap_eV": {"r²SCAN+rVV10": 5.82, "HSE06-D3(BJ)": 6.74}, "band_edges_from_the_vacuum_eV": {"r²SCAN+rVV10": {"highest_filled": -7.63, "lowest_empty": -1.81}, "HSE06-D3(BJ)": {"highest_filled": -8.3, "lowest_empty": -1.56}}, "dipole_e_Å": -0.4}, "binding": {"value": {"quantity": "adsorption energy of the whole precursor, which is negative where it binds", "eV": {"r²SCAN+rVV10": -0.92, "HSE06-D3(BJ)": -0.99, "optB88-vdW": -1.0, "rev-vdW-DF2": -0.71, "ωB97M-V": -1.01}, "agreement": "The slab's 5 methods with dispersion agree on the sign, and span 0.30 eV, or 33% of r²SCAN+rVV10's value."}, "held_by": "bonding of its Hf to the face's O", "shortest_distances_Å": {"its Hf to the face's O": 2.38}, "height_of_its_Hf_above_the_undisturbed_layer's_highest_heavy_atom_Å": -2.8, "bader_charge_of_the_bound_molecule_e": -0.02}, "reactions": [{"sort": "exchange of its Cl with the face's O–H", "equation": "O–H* + HfCl₄ → O–HfCl₃* + HCl", "outcome": "DFT converged a saddle, which in the learned potential leads from the whole precursor to the products. On the way in between the inhibitors, the potential found no hump that lay above both its own top of the reaction and a level 1.1 eV under the gas.", "values": [{"quantity": "energy of the saddle, from the layer and the gas apart", "eV": {"r²SCAN+rVV10": -0.3, "HSE06-D3(BJ)": -0.37, "optB88-vdW": -0.44, "rev-vdW-DF2": -0.18, "ωB97M-V": -0.26}, "agreement": "The slab's 5 methods with dispersion agree on the sign, and span 0.26 eV, or 87% of r²SCAN+rVV10's value."}, {"quantity": "barrier, from the bound precursor to the saddle", "eV": {"r²SCAN+rVV10": 0.62, "HSE06-D3(BJ)": 0.62, "optB88-vdW": 0.55, "rev-vdW-DF2": 0.53, "ωB97M-V": 0.76}, "agreement": "The slab's 5 methods with dispersion span 0.23 eV, or 37% of r²SCAN+rVV10's value."}, {"quantity": "that top less the same reaction's on the clean face, each from its own reactants apart, in its own cell and at its own best site, which needn't be the same one", "eV": {"r²SCAN+rVV10": 0.43, "HSE06-D3(BJ)": 0.36, "optB88-vdW": 0.25, "rev-vdW-DF2": 0.28, "ωB97M-V": 0.46}, "agreement": "The slab's 5 methods with dispersion agree on the sign, and span 0.21 eV, or 49% of r²SCAN+rVV10's value."}, {"quantity": "reaction energy with all the products on the surface, from the layer and the gas apart", "eV": {"r²SCAN+rVV10": -0.63, "HSE06-D3(BJ)": -0.75, "optB88-vdW": -0.82, "rev-vdW-DF2": -0.53, "ωB97M-V": -0.71}, "agreement": "The slab's 5 methods with dispersion agree on the sign, and span 0.29 eV, or 46% of r²SCAN+rVV10's value."}, {"quantity": "reaction energy with its last product in the gas, from the layer and the gas apart", "eV": {"r²SCAN+rVV10": -0.21, "HSE06-D3(BJ)": -0.35, "optB88-vdW": -0.38, "rev-vdW-DF2": -0.18, "ωB97M-V": -0.3}, "agreement": "The slab's 5 methods with dispersion agree on the sign, and span 0.20 eV, or 95% of r²SCAN+rVV10's value."}], "states": [{"state": "the reaction's top", "energy_eV": -0.3, "lengths_Å": {"H93–Cl140": 1.44, "Hf138–O92": 2.04, "O92–H93": 1.38, "Hf138–Cl140": 2.74}, "height_of_its_Hf_above_the_undisturbed_layer's_highest_heavy_atom_Å": -3.0, "bonded_neighbours_Å": {"O92": "Si71 1.65, Hf138 2.04", "H93": "Cl140 1.44", "Hf138": "O92 2.04, Cl139 2.31, Cl141 2.31, Cl142 2.32, Cl140 2.74", "Cl140": "H93 1.44, Hf138 2.74"}, "bader_charges_e": {"O92": -1.47, "H93": 0.48, "Hf138": 2.48, "Cl140": -0.52}, "gap_eV": {"r²SCAN+rVV10": 4.76, "HSE06-D3(BJ)": 5.78}, "dipole_e_Å": -0.64}, {"state": "the products on the surface", "energy_eV": -0.63, "lengths_Å": {"H93–Cl140": 1.31, "Hf138–O92": 1.93, "O92–H93": 3.62, "Hf138–Cl140": 2.92}, "height_of_its_Hf_above_the_undisturbed_layer's_highest_heavy_atom_Å": -3.1, "bonded_neighbours_Å": {"O92": "Si71 1.62, Hf138 1.93", "H93": "Cl140 1.31", "Hf138": "O92 1.93, Cl139 2.31, Cl141 2.33, Cl142 2.34, Cl140 2.92", "Cl140": "H93 1.31, Hf138 2.92"}, "bader_charges_e": {"O92": -1.48, "H93": 0.37, "Hf138": 2.48, "Cl140": -0.36}, "gap_eV": {"r²SCAN+rVV10": 5.04, "HSE06-D3(BJ)": 6.06}, "dipole_e_Å": -0.7}, {"state": "the surface without what leaves", "energy_eV": -0.21, "lengths_Å": {"Hf138–O92": 1.92}, "height_of_its_Hf_above_the_undisturbed_layer's_highest_heavy_atom_Å": -3.1, "bonded_neighbours_Å": {"O92": "Si71 1.63, Hf138 1.92", "Hf138": "O92 1.92, Cl139 2.30, Cl141 2.31, Cl142 2.32"}, "bader_charges_e": {"O92": -1.47, "Hf138": 2.47}, "gap_eV": {"r²SCAN+rVV10": 5.09, "HSE06-D3(BJ)": 6.1}, "dipole_e_Å": -0.5}], "positions_Å": {"the reaction's top": "Si71 10.24 0.70 14.45; O92 11.10 0.80 15.85; H93 12.43 0.46 15.87; Hf138 11.03 0.06 17.75; Cl139 8.84 0.64 18.17; Cl140 13.52 -0.10 16.62; Cl141 10.93 -2.25 17.88; Cl142 12.09 1.05 19.56"}}, {"sort": "an attack across the Si–O bond that anchors the inhibitor", "equation": "O–[C₅H₁₀F₃Si]* + HfCl₄ → O–HfCl₃* + [C₅H₁₀F₃Si]Cl", "outcome": "DFT converged a saddle, which in the learned potential leads from the whole precursor to the products. On the way in between the inhibitors, the potential found no hump that lay above both its own top of the reaction and a level 1.1 eV under the gas.", "values": [{"quantity": "energy of the saddle, from the layer and the gas apart", "eV": {"r²SCAN+rVV10": 0.39, "HSE06-D3(BJ)": 0.27, "optB88-vdW": 0.25, "rev-vdW-DF2": 0.55, "ωB97M-V": 0.18}, "agreement": "The slab's 5 methods with dispersion agree on the sign, and span 0.37 eV, or 95% of r²SCAN+rVV10's value."}, {"quantity": "barrier, from the bound precursor to the saddle", "eV": {"r²SCAN+rVV10": 1.3, "HSE06-D3(BJ)": 1.27, "optB88-vdW": 1.25, "rev-vdW-DF2": 1.26, "ωB97M-V": 1.2}, "agreement": "The slab's 5 methods with dispersion span 0.10 eV, or 8% of r²SCAN+rVV10's value."}, {"quantity": "reaction energy with all the products on the surface, from the layer and the gas apart", "eV": {"r²SCAN+rVV10": -0.82, "HSE06-D3(BJ)": -0.94, "optB88-vdW": -0.89, "rev-vdW-DF2": -0.57, "ωB97M-V": -0.98}, "agreement": "The slab's 5 methods with dispersion agree on the sign, and span 0.41 eV, or 50% of r²SCAN+rVV10's value."}, {"quantity": "reaction energy with its last product in the gas, from the layer and the gas apart", "eV": {"r²SCAN+rVV10": -0.09, "HSE06-D3(BJ)": -0.23, "optB88-vdW": 0.02, "rev-vdW-DF2": -0.07, "ωB97M-V": -0.11}, "agreement": "The slab's 5 methods with dispersion lie on both sides of zero, and span 0.25 eV, about a value near zero."}], "states": [{"state": "the reaction's top", "energy_eV": 0.39, "lengths_Å": {"Si100–Cl139": 2.51, "Hf138–O94": 2.25, "Si100–O94": 2.0, "Hf138–Cl139": 2.45}, "height_of_its_Hf_above_the_undisturbed_layer's_highest_heavy_atom_Å": -4.0, "bonded_neighbours_Å": {"O94": "Si72 1.67, Si100 2.00, Hf138 2.25", "Si100": "C114 1.87, C101 1.88, C105 1.89, O94 2.00, Cl139 2.51", "Hf138": "O94 2.25, O90 2.36, Cl140 2.34, Cl141 2.37, Cl142 2.38, Cl139 2.45", "Cl139": "Hf138 2.45, Si100 2.51"}, "bader_charges_e": {"O94": -1.61, "Si100": 2.9, "Hf138": 2.54, "Cl139": -0.66}, "gap_eV": {"r²SCAN+rVV10": 4.34, "HSE06-D3(BJ)": 5.28}, "dipole_e_Å": -1.01}, {"state": "the products on the surface", "energy_eV": -0.82, "lengths_Å": {"Si100–Cl139": 2.14, "Hf138–O94": 1.98, "Si100–O94": 3.52, "Hf138–Cl139": 2.75}, "height_of_its_Hf_above_the_undisturbed_layer's_highest_heavy_atom_Å": -4.0, "bonded_neighbours_Å": {"O94": "Si72 1.61, Hf138 1.98", "Si100": "C105 1.85, C101 1.85, C114 1.86, Cl139 2.14", "Hf138": "O94 1.98, O90 2.33, Cl140 2.35, Cl141 2.36, Cl142 2.41, Cl139 2.75", "Cl139": "Si100 2.14, Hf138 2.75"}, "bader_charges_e": {"O94": -1.5, "Si100": 2.93, "Hf138": 2.56, "Cl139": -0.77}, "gap_eV": {"r²SCAN+rVV10": 4.95, "HSE06-D3(BJ)": 5.98}, "dipole_e_Å": -0.77}, {"state": "the surface without what leaves", "energy_eV": -0.09, "lengths_Å": {"Hf138–O94": 1.94}, "height_of_its_Hf_above_the_undisturbed_layer's_highest_heavy_atom_Å": -4.1, "bonded_neighbours_Å": {"O94": "Si72 1.63, Hf138 1.94", "Hf138": "O94 1.94, O90 2.39, Cl142 2.33, Cl140 2.34, Cl141 2.36"}, "bader_charges_e": {"O94": -1.47, "Hf138": 2.53}, "gap_eV": {"r²SCAN+rVV10": 4.94, "HSE06-D3(BJ)": 5.96}, "dipole_e_Å": -0.64}]}], "rates": {"celsius": [150, 250, 350], "gas_pressure_Pa": 10, "log10_collisions_with_a_site_per_second": [4.2, 4.1, 4.1], "the_whole_molecule": {"vibrations": "estimated", "entropy_of_adsorption_J_per_mol_K_at_250_C_and_1_bar": -190, "desorption": {"log10_prefactor_per_second_at_250_C": 17.8, "arrhenius_activation_energy_eV_at_250_C": {"r²SCAN+rVV10": 0.93, "rev-vdW-DF2": 0.72, "optB88-vdW": 1.01, "HSE06-D3(BJ)": 1.0, "ωB97M-V": 1.02}, "log10_rate_constant_per_second": {"r²SCAN+rVV10": [6.7, 8.8, 10.3], "rev-vdW-DF2": [9.2, 10.8, 11.9], "optB88-vdW": [5.8, 8.1, 9.6], "HSE06-D3(BJ)": [5.8, 8.1, 9.7], "ωB97M-V": [5.6, 7.9, 9.5], "spread": [3.6, 2.9, 2.4]}}, "log10_share_of_sites_taken_if_it_did_not_react": {"r²SCAN+rVV10": [-2.6, -4.7, -6.2], "rev-vdW-DF2": [-5.0, -6.7, -7.9], "optB88-vdW": [-1.6, -4.0, -5.6], "HSE06-D3(BJ)": [-1.7, -4.0, -5.6], "ωB97M-V": [-1.5, -3.8, -5.4], "spread": [3.5, 2.9, 2.5]}}, "reactions": [{"equation": "O–H* + HfCl₄ → O–HfCl₃* + HCl", "vibrations": "calculated and from the clean face and estimated", "over_its_transition_state_from_the_bound_molecule": {"log10_prefactor_per_second_at_250_C": 13.1, "arrhenius_activation_energy_eV_at_250_C": {"r²SCAN+rVV10": 0.61, "rev-vdW-DF2": 0.52, "optB88-vdW": 0.55, "HSE06-D3(BJ)": 0.61, "ωB97M-V": 0.75}, "log10_rate_constant_per_second": {"r²SCAN+rVV10": [5.9, 7.2, 8.2], "rev-vdW-DF2": [6.9, 8.1, 8.9], "optB88-vdW": [6.6, 7.9, 8.7], "HSE06-D3(BJ)": [5.9, 7.2, 8.2], "ωB97M-V": [4.2, 5.9, 7.1], "spread": [2.7, 2.2, 1.8]}}, "log10_reverse_rate_constant_per_second": {"r²SCAN+rVV10": [9.4, 10.0, 10.5], "rev-vdW-DF2": [9.3, 9.9, 10.4], "optB88-vdW": [8.9, 9.6, 10.1], "HSE06-D3(BJ)": [9.0, 9.7, 10.2], "ωB97M-V": [8.0, 8.9, 9.5], "spread": [1.4, 1.1, 1.0]}, "desorption_of_its_by_product": {"log10_prefactor_per_second_at_250_C": 15.6, "arrhenius_activation_energy_eV_at_250_C": {"r²SCAN+rVV10": 0.35, "rev-vdW-DF2": 0.27, "optB88-vdW": 0.37, "HSE06-D3(BJ)": 0.31, "ωB97M-V": 0.33}, "log10_rate_constant_per_second": {"r²SCAN+rVV10": [11.5, 12.3, 12.8], "rev-vdW-DF2": [12.3, 13.0, "at once"], "optB88-vdW": [11.2, 12.1, 12.6], "HSE06-D3(BJ)": [11.9, 12.6, 13.1], "ωB97M-V": [11.6, 12.4, 12.9], "spread": [1.1, 0.9, null]}}, "log10_chance_that_a_colliding_molecule_reacts_before_it_leaves": {"r²SCAN+rVV10": [-0.9, -1.6, -2.1], "rev-vdW-DF2": [-2.2, -2.7, -3.0], "optB88-vdW": [-0.1, -0.4, -1.0], "HSE06-D3(BJ)": [-0.3, -1.0, -1.5], "ωB97M-V": [-1.4, -2.0, -2.4], "spread": [2.1, 2.3, 2.0]}, "log10_rate_per_site_per_second_if_it_were_the_only_reaction": {"r²SCAN+rVV10": [3.2, 2.5, 2.0], "rev-vdW-DF2": [1.9, 1.4, 1.0], "optB88-vdW": [4.1, 3.7, 3.1], "HSE06-D3(BJ)": [3.9, 3.2, 2.6], "ωB97M-V": [2.8, 2.1, 1.6], "spread": [2.2, 2.3, 2.1]}}, {"equation": "O–[C₅H₁₀F₃Si]* + HfCl₄ → O–HfCl₃* + [C₅H₁₀F₃Si]Cl, where the inhibitor's group is in square brackets", "vibrations": "estimated", "over_its_transition_state_from_the_bound_molecule": {"log10_prefactor_per_second_at_250_C": 13.1, "log10_rate_constant_per_second": {"r²SCAN+rVV10": [-3.0, 0.1, 2.2], "rev-vdW-DF2": [-2.4, 0.5, 2.6], "optB88-vdW": [-2.2, 0.7, 2.7], "HSE06-D3(BJ)": [-2.5, 0.5, 2.5], "ωB97M-V": [-1.7, 1.1, 3.1], "spread": [1.3, 1.0, 0.9]}}, "log10_rate_per_site_per_second_if_it_were_the_only_reaction": {"r²SCAN+rVV10": [-5.5, -4.6, -4.0], "rev-vdW-DF2": [-7.4, -6.2, -5.3], "optB88-vdW": [-3.9, -3.3, -2.9], "HSE06-D3(BJ)": [-4.2, -3.5, -3.1], "ωB97M-V": [-3.1, -2.7, -2.4], "spread": [4.3, 3.5, 2.9]}}]}}, "run_times": ["annealing of the layer with the learned potential PET-MAD and D3(BJ), 2 runs (137 to 155 atoms): 988 to 996 s each on 16 vCPUs (AMD EPYC).", "search for the precursor's poses on the layer with the learned potential PET-MAD and D3(BJ), 2 runs (142 to 160 atoms): 600 to 881 s each on 16 vCPUs (AMD EPYC, Intel Xeon).", "search for the precursor's reaction in the layer with the learned potential PET-MAD and D3(BJ), 4 runs (142 to 160 atoms): 2,080 to 2,612 s each on 16 vCPUs (AMD EPYC, Intel Xeon).", "r²SCAN+rVV10 relaxation of a molecule in the DFT code, with the learned potential PET-MAD choosing the steps, 4 runs (2 to 20 atoms): 24 to 39 s each on 8 vCPUs (AMD EPYC).", "r²SCAN+rVV10 single point of a molecule in the DFT code, with a search for lower electronic states, 4 runs (2 to 20 atoms): 28 to 243 s each on 8 vCPUs (AMD EPYC, Intel Xeon).", "r²SCAN+rVV10 relaxation, with the learned potential PET-MAD choosing the steps, 23 runs (122 to 160 atoms): 32 to 600 s each on 16 vCPUs (AMD EPYC, Intel Xeon).", "anneals by molecular dynamics, and relaxations with a learned potential, and not DFT, 6 runs (142 to 160 atoms): 139 to 192 s each on one shared H100.", "r²SCAN+rVV10 single point, with a search for lower electronic states, 17 runs (122 to 160 atoms): 46 to 303 s each on 16 vCPUs (AMD EPYC, Intel Xeon).", "r²SCAN+rVV10 search for a saddle in the DFT code, with the learned potential PET-MAD choosing the steps, 8 runs (142 to 160 atoms): 74 to 168 s each on 16 vCPUs (AMD EPYC, Intel Xeon).", "rev-vdW-DF2 single point, with a search for lower electronic states, 3 runs (137 to 155 atoms): 46 to 121 s each on 16 vCPUs (AMD EPYC, Intel Xeon).", "optB88-vdW single point, with a search for lower electronic states, 3 runs (137 to 155 atoms): 52 to 168 s each on 16 vCPUs (AMD EPYC, Intel Xeon).", "HSE06-D3(BJ) single point, with a search for lower electronic states, 3 runs (137 to 155 atoms): 230 to 584 s each on 16 vCPUs (AMD EPYC, Intel Xeon).", "ωB97M-V single point, with a search for lower electronic states, 3 runs (137 to 155 atoms): 443 to 973 s each on 16 vCPUs (AMD EPYC).", "rev-vdW-DF2 single point of a molecule in the DFT code, with a search for lower electronic states, 4 runs (2 to 20 atoms): 21 to 118 s each on 8 vCPUs (Intel Xeon).", "optB88-vdW single point of a molecule in the DFT code, with a search for lower electronic states, 4 runs (2 to 20 atoms): 24 to 118 s each on 8 vCPUs (AMD EPYC, Intel Xeon).", "HSE06-D3(BJ) single point of a molecule in the DFT code, with a search for lower electronic states, 2 runs (2 to 5 atoms): 23 to 54 s each on 8 vCPUs (AMD EPYC, Intel Xeon).", "ωB97M-V single point of a molecule in the DFT code, with a search for lower electronic states, 2 runs (2 to 5 atoms): 53 to 119 s each on 8 vCPUs (AMD EPYC, Intel Xeon).", "HSE06-D3(BJ) single point of a molecule in the DFT code, with a search for lower electronic states, 2 runs (20 atoms): 119 to 126 s each on 16 vCPUs (Intel Xeon).", "ωB97M-V single point of a molecule in the DFT code, with a search for lower electronic states, 2 runs (20 atoms): 147 to 152 s each on 16 vCPUs (AMD EPYC, Intel Xeon).", "rev-vdW-DF2 single points on 7 structures in the DFT code, with a search for lower electronic states, 2 runs (142 to 160 atoms): 932 to 1,057 s each on 16 vCPUs (Intel Xeon).", "optB88-vdW single points on 7 structures in the DFT code, with a search for lower electronic states, 2 runs (142 to 160 atoms): 478 to 918 s each on 16 vCPUs (AMD EPYC, Intel Xeon).", "HSE06-D3(BJ) single points on 7 structures in the DFT code, with a search for lower electronic states, 2 runs (142 to 160 atoms): 1,403 to 5,879 s each on 16 vCPUs (AMD EPYC, Intel Xeon).", "a run of the DFT code that needed more memory, 2 runs (142 to 160 atoms): 1,585 to 3,489 s each on 16 vCPUs (AMD EPYC, Intel Xeon).", "ωB97M-V single points on 7 structures in the DFT code, with a search for lower electronic states, 2 runs (142 to 160 atoms): 2,838 to 6,414 s each on 32 vCPUs (AMD EPYC, Intel Xeon).", "r²SCAN+rVV10 force constants by finite differences in the DFT code, 4 runs (137 to 160 atoms): 114 to 972 s each on 16 vCPUs (AMD EPYC, Intel Xeon).", "r²SCAN+rVV10 force constants by finite differences in the DFT code (5 atoms): 237 s on 8 vCPUs (Intel Xeon)."]}